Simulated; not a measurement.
{"material": "amorphous Al₂SiO₅", "defect": "Ge in place of Al", "method": "These results are calculated by density functional theory, in the hybrid HSE06 unless a key names another functional. The film is modelled by 6 periodic cells, with no surface, which were chosen from 8 for a low energy, a wide gap and few dangling bonds. First the learned potential PET-MAD-S 1.6 quenched them from the melt at about 70 K/ps, with springs to keep hot anions from pairing. r²SCAN then aged each by keeping whichever of over 100 local disturbances lowered it, and r²SCAN+rVV10 relaxed it to zero stress. Plain r²SCAN then relaxed its atoms once more. Each site is a random Al atom of a cell. The film only relaxes about the defect, and isn't melted or annealed with it, so an impurity that was there during growth may be bonded otherwise. Our plane-wave PAW DFT code relaxed each charge at fixed volume and spin, first in r²SCAN (500 eV) from distorted starts and from the neighbouring charges' structures, and then in HSE06 (450 eV) from the best of those, at the k-point (¼, ¼, ¼), with Γ too for the band edges. Spin–orbit coupling and zero-point motion are left out. Charged cells have Kumagai and Oba's correction, and vertical levels that of Gake et al., both in our own code, with the film's dielectric constants from perturbation theory in r²SCAN, at Γ in one to three of its cells.", "known_error": "In our tests, mostly on vacancies, H and main-group guests in oxides and nitrides, a site's thermodynamic level in HSE06 moved by 0.05 eV in VASP at the same structures (root mean square), by 0.2 in a cell four times as large, and by 0.2 with 60% more starts, which moved a mean of six sites by 0.1. Most hardly moved, and a few by 1 eV or more. Those starts moved HSE06's vertical levels by 0.4 eV, and formation energies in both HSE06 and r²SCAN by 0.2, apart from two sites in Si₃N₄. Where we compared them, HSE06's gaps of such cells lay from about 1.5 eV under measured ones (SiO₂ and AlN) to about 1 over (Nb₂O₅), so whether a level near an edge is in a real film's gap isn't settled.", "check_against_measurements": "In HSE06, eleven vertical levels in amorphous oxides were 0.9 eV from measured absorption, photoemission and detrapping energies (root mean square), which misses our bar of 0.6, though an absorption also has the attraction that these leave out. The error in a change was 1.2 eV, against 2.1 for predicting none. HSE06's thermodynamic levels in two silicate glasses failed against redox potentials in melts: under 80% of pairs were in order, and changes were worse than predicting none. A melt compensates each charge and these cells don't, and the errors follow the defect's charge, by about 1 eV for each unit.", "warnings": ["Some of these results are doubtful; see the notes after them."], "definitions": "A level is the Fermi level at which two relaxed charges are equal in energy, whatever barrier lies between them. A vertical level keeps the atoms of its first charge, and has no attraction between electron and hole. Each method's edges are its own highest filled and lowest empty levels of the same cell with nothing added. They can be tail states, and they and the film's own traps can lie on the miscoordinated atoms that a fast quench leaves. U is the level at which a charge gains an electron less that at which it loses one. It is given only at sites where every carrier is on or beside the defect, and the spin on the Ge changes in both steps with no bond between anions made or broken, so its mean needn't be the difference of the mean levels. A carrier counts as spread if under about half of it lies in a sphere of 15 atoms' volume. So small a cell can't hold a shallow, hydrogen-like state. A state with no unpaired electron is spin-restricted. Each method has its own state of each charge, which is the lowest that it found, except that one with a spread carrier has to be 0.7 eV lower to count, and one with a carrier trapped elsewhere 0.5 eV. Charges that weren't tried can be lower, as the film itself can trap further carriers. A bond is any contact within 0.45 Å of the covalent radii's sum that no third atom bridges at over 80°. Formation energies have the Fermi level at the method's own valence edge, and exchange atoms with Ge and fcc Al. They leave out what the glass itself gained, where undoing the defect shows a gain. If the Ge held all the change, its formal valence would be the charge plus 3. An atom's spin or share is that in its Voronoi cell.", "charges_tried": ["+1", "0", "−1"], "site": "6 of 6", "place_angstrom": [0.6, 6.33, 2.18], "bonds_of_the_Al_that_was_there_in_r2scan": "O at 1.82, O at 1.85, O at 1.85, O at 1.86, O at 1.89 Å", "the_host_cells_atoms_by_number_of_bonds_in_r2scan": {"Al": {"4": 16, "5": 12}, "O": {"2": 30, "3": 40}, "Si": {"4": 14}}, "structure_before_relaxing_made_from_the_r2scan_host": {"lattice_angstrom": [[10.756, -0.027, -0.294], [-0.025, 11.6, -0.233], [-0.302, -0.238, 11.063]], "positions_angstrom": {"Al1": [3.7, 5.44, 9.63], "Al2": [6.23, 11.25, 5.33], "Al3": [1.6, 9.46, 2.93], "Al4": [10.2, 5.68, 7.86], "Al5": [1.47, 8.46, 7.43], "Al6": [0.37, 2.88, 9.09], "Al7": [8.28, 5.24, 5.98], "Al8": [6.31, 8.05, 1.37], "Al9": [2.16, 4.86, 0.36], "Al10": [10.16, 1.67, 4.22], "Al11": [3.55, 9.55, 9.63], "Al12": [4.52, 2.44, 5.74], "Al13": [3.62, 1.54, 2.77], "Al14": [4.08, 5.71, 5.46], "Al15": [8.96, 6.62, -0.29], "Al16": [0.92, 7.25, 9.82], "Al17": [1.61, 6.89, 4.69], "Al18": [8.89, 1.44, 1.36], "Al19": [6.4, 11.24, 2.11], "Al20": [2.3, 0.08, 4.79], "Al21": [10.54, 3.34, 0.12], "Al22": [7.59, 9.15, 4.2], "Al23": [10.59, 11.25, 8.12], "Al24": [3.98, 10.25, 1.8], "Al25": [8.38, 6.52, 2.61], "Al26": [1.57, 1.5, 6.78], "Al27": [7.94, 3.71, 8.82], "O28": [10.15, 5.16, 5.93], "O29": [2.06, 5.95, 10.19], "O30": [6.15, 1.55, 5.4], "O31": [7.86, 4.78, 10.47], "O32": [4.34, 1.95, 10.14], "O33": [0.55, 1.34, 8.21], "O34": [8.7, 1.38, 5.02], "O35": [0.85, 1.13, 5.23], "O36": [7.33, 5.46, 1.78], "O37": [0.73, 4.38, 8.18], "O38": [0.91, 10.24, 4.43], "O39": [10.05, 0.82, 2.66], "O40": [5.68, 9.67, 1.6], "O41": [4.01, 2.84, 1.74], "O42": [4.5, 1.97, 7.45], "O43": [2.85, 10.75, 3.15], "O44": [10.93, 9.98, 6.81], "O45": [7.53, 3.79, 5.47], "O46": [6.48, 8.93, 5.52], "O47": [2.91, 9.05, 6.61], "O48": [7.57, 0.45, 1.4], "O49": [0.72, 5.58, 3.87], "O50": [8.55, 4.98, 7.77], "O51": [9.98, 6.33, 9.64], "O52": [4.97, 8.73, 10.13], "O53": [4.62, 10.82, 5.7], "O54": [7.49, 8.03, 2.77], "O55": [8.89, 5.62, 3.96], "O56": [4.78, 0.3, 2.25], "O57": [3.07, 10.34, 0.15], "O58": [0.81, 10.67, 1.45], "O59": [1.17, 3.09, 10.63], "O60": [0.91, 8.56, 0.13], "O61": [3.37, 6.75, 4.04], "O62": [2.13, 3.08, 6.52], "O63": [3.39, 4.72, 8.12], "O64": [10.51, 1.47, 0.44], "O65": [7.72, 6.84, 6.01], "O66": [2.46, 0.01, 6.62], "O67": [9.64, 6.78, 1.37], "O68": [3.65, 4.31, 11.01], "O69": [7.4, 7.72, -0.21], "O70": [4.5, 4.09, 5.25], "O71": [9.25, 9.3, 4.67], "O72": [5.19, 6.23, 9.57], "O73": [7.98, 2.1, 7.43], "O74": [9.51, 3.05, 9.51], "O75": [3.52, 1.48, 4.55], "O76": [1.89, 1.41, 2.39], "O77": [8.84, 3.21, 1.08], "O78": [2.42, 6.11, 1.73], "O79": [3.88, 10.71, 8.41], "O80": [5.09, 6.79, 6.32], "O81": [6.61, 7.99, 8.13], "O82": [2.16, 8.56, 9.12], "O83": [0.73, 8.02, 5.75], "O84": [0.52, 7.11, 8.06], "O85": [2.28, 5.75, 6.07], "O86": [10.27, 3.33, 3.86], "O87": [9.01, 0.02, 8.82], "O88": [6.41, 0.77, 9.01], "O89": [6.9, 10.75, 3.74], "O90": [5.02, 6.96, 1.79], "O91": [0.49, 4.81, 1.18], "O92": [7.39, 11.21, 6.59], "O93": [6.25, 3.36, 8.94], "O94": [0.96, 7.85, 3.17], "O95": [6.31, 3.35, 0.64], "O96": [0.62, 10.74, 9.84], "O97": [3.12, 8.65, 2.15], "Si98": [3.58, 10.49, 6.85], "Si99": [-0.05, 9.46, 5.51], "Si100": [6.43, 7.64, 6.51], "Si101": [3.56, 7.09, 2.4], "Si102": [1.43, 10.06, -0.04], "Si103": [7.59, 4.28, 0.76], "Si104": [5.33, 2.02, 8.82], "Si105": [2.13, 4.52, 7.2], "Si106": [0.58, 0.71, 1.92], "Si107": [10.25, 4.82, 4.34], "Si108": [7.6, 2.24, 5.79], "Si109": [7.7, 0.53, 8.07], "Si110": [5.96, 7.61, 9.55], "Si111": [4.73, 3.16, 0.37], "Ge112": [0.6, 6.33, 2.18]}}, "gap_in_hse06_ev": 5.57, "gap_in_r2scan_ev": 4.43, "levels": [{"charges": "+1/0", "above_valence_edge_in_hse06_ev": 3.57, "below_conduction_edge_in_hse06_ev": 2.0, "above_valence_edge_in_r2scan_ev": 2.64}, {"charges": "0/−1", "above_valence_edge_in_hse06_ev": 3.44, "below_conduction_edge_in_hse06_ev": 2.13, "above_valence_edge_in_r2scan_ev": 2.65}, {"charges": "+1/−1", "above_valence_edge_in_hse06_ev": 3.5, "below_conduction_edge_in_hse06_ev": 2.07, "above_valence_edge_in_r2scan_ev": 2.64}], "vertical_levels": [{"from_charge": "+1", "to_charge": "0", "above_valence_edge_in_hse06_ev": 5.43, "below_conduction_edge_in_hse06_ev": 0.14}, {"from_charge": "0", "to_charge": "+1", "above_valence_edge_in_hse06_ev": 1.52, "below_conduction_edge_in_hse06_ev": 4.05}, {"from_charge": "0", "to_charge": "−1", "above_valence_edge_in_hse06_ev": 5.32, "below_conduction_edge_in_hse06_ev": 0.25}, {"from_charge": "−1", "to_charge": "0", "above_valence_edge_in_hse06_ev": 1.55, "below_conduction_edge_in_hse06_ev": 4.02}], "u_by_charge_in_hse06_ev": {"0": -0.13}, "states_in_hse06": [{"charge": "+1", "unpaired_electrons": 0, "lowest_of_the_charges_tried_at_fermi_levels": "below 3.50 eV", "formation_energy_in_r2scan_ev": 3.2, "correction_included_in_hse06_ev": 0.33, "bonds_of_the_added_Ge": "O at 1.82, O at 1.82, O at 1.83, O at 1.85, O at 1.88 Å", "unpaired_electrons_tried_in_either_method": [0], "starts": {"HSE06": 1, "r²SCAN": 7}, "largest_force_ev_per_angstrom": 0.028}, {"charge": "0", "unpaired_electrons": 1, "carriers": "on or beside the defect", "formation_energy_in_r2scan_ev": 5.84, "bonds_of_the_added_Ge": "O at 1.91, O at 1.94, O at 1.95, O at 1.97, O at 2.09 Å", "atoms_with_most_spin": [{"atom": "Ge112", "spin": 0.46}, {"atom": "O94", "spin": 0.11, "from_the_added_atom_angstrom": 1.9, "bonds": "Al at 1.74, Al at 1.89, Ge at 1.95 Å"}, {"atom": "O78", "spin": 0.1, "from_the_added_atom_angstrom": 2.1, "bonds": "Si at 1.62, Al at 1.87, Ge at 2.09 Å"}], "unpaired_electrons_tried_in_either_method": [1], "starts": {"HSE06": 1, "r²SCAN": 10}, "largest_force_ev_per_angstrom": 0.021, "relaxed_positions_of_atoms_that_moved_over_0.15_angstrom": {"Al25": [8.24, 6.43, 2.64], "O36": [7.23, 5.33, 1.82], "O67": [9.46, 6.7, 1.38], "O78": [2.61, 5.94, 1.82], "Ge112": [0.59, 6.45, 2.01]}}, {"charge": "−1", "unpaired_electrons": 0, "carriers": "on or beside the defect", "lowest_of_the_charges_tried_at_fermi_levels": "above 3.50 eV", "formation_energy_in_r2scan_ev": 8.49, "correction_included_in_hse06_ev": 0.18, "bonds_of_the_added_Ge": "O at 2.03, O at 2.08, O at 2.08, O at 2.14 Å", "unpaired_electrons_tried_in_either_method": [0, 2], "starts": {"HSE06": 1, "r²SCAN": 19}, "largest_force_ev_per_angstrom": 0.028, "relaxed_positions_of_atoms_that_moved_over_0.15_angstrom": {"Al1": [3.55, 5.5, 9.7], "Al5": [1.46, 8.57, 7.57], "Al9": [2.21, 4.7, 0.54], "Al11": [3.73, 9.9, 9.61], "Al15": [8.73, 6.54, -0.29], "Al16": [0.62, 7.02, 10.11], "Al25": [8.18, 6.34, 2.66], "O28": [10.16, 5.33, 5.93], "O29": [1.93, 5.88, 10.36], "O31": [7.71, 4.7, 10.5], "O36": [7.18, 5.18, 1.91], "O41": [3.87, 2.75, 1.57], "O47": [2.95, 9.11, 6.8], "O49": [0.65, 5.73, 3.84], "O51": [9.76, 6.26, 9.63], "O52": [5.18, 9.12, 10.0], "O60": [0.75, 8.74, -0.1], "O67": [9.3, 6.65, 1.36], "O72": [4.84, 6.57, 9.69], "O78": [2.74, 5.8, 1.88], "O79": [3.96, 10.99, 8.33], "O82": [2.18, 9.03, 9.24], "O83": [0.78, 8.08, 5.88], "O84": [0.58, 7.17, 8.29], "O86": [10.34, 3.4, 3.99], "O90": [5.1, 6.98, 1.93], "O91": [0.55, 4.55, 1.33], "O94": [0.93, 8.0, 3.3], "O95": [6.27, 3.16, 0.6], "O96": [0.68, 11.0, 9.86], "O97": [3.07, 8.57, 2.02], "Si102": [1.64, 10.0, -0.48], "Si103": [7.51, 4.12, 0.79], "Si110": [5.88, 7.76, 9.57], "Ge112": [0.56, 6.55, 1.86]}}], "notes_on_the_results": {"warnings": ["HSE06 often shares a hole between two O in silica, as at five of our six sites of Al there, where spin resonance finds it on one."]}}